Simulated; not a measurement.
{"material": "amorphous B₀.₉Hf₀.₁O₁.₅₅ on Si", "family": "amorphous insulators on silicon, germanium and other cubic channels", "design": {"channel": "Si", "host": "B", "guest": "Hf", "share": 0.1, "nitrogen": 0}, "what": "one periodic stack of amorphous B₀.₉Hf₀.₁O₁.₅₅ and Si(001), with two interfaces", "formula": "Hf5B50O101Si88", "method": "A stack is periodic, with two abrupt interfaces on Si(001), and has no native oxide, interlayer, hydrogen or fixed charge. The insulator has just enough extra anions to take the electrons of the faces' cut bonds. The insulator was melted and quenched between the faces by the learned potential PET-MAD, with every mass set to 25 u, under restraints that keep the channel whole, its back bonds free of anions, the anions apart and the film unpolarised. Then r²SCAN relaxed it for up to about eight steps at one k-point, with the channel's inner planes held, and lined up the two sides by the potentials at their atoms. The insulator's edges are medians over 6 cells of the glass alone, which PET-MAD quenched and r²SCAN relaxed. They are from PBE0 with 1/ε∞ of exact exchange, in one snapshot of PET-MAD's zero-point and 300 K vibrations. The channel's edges are HSE06's at r²SCAN's lattice, with the valence edge raised as spin–orbit coupling raises r²SCAN's. The code is our DFT code, but for the channel's lattice and spin–orbit shift and the glass's ε∞, which are VASP's.", "check_against_measurements": {"summary": "This method failed its check, against internal photoemission from one group on 12 channels and photoemission from seven groups on silicon. Between channels, a change in the insulator's conduction edge over the channel's valence edge was 0.68 eV off (root mean square), where 0.5 was allowed and predicting no change gives 0.70. A change of insulator was 0.69 eV off for electrons, against 0.64, and 0.87 for holes, against 0.92. Without silica, both were about twice as far off as predicting no change. Against internal photoemission, the conduction edges of insulators other than silica lay 0.5 eV too low on silicon, on average, and 0.5 eV too high on germanium. Barriers for holes were 0.7 eV too high on average, and Al₂O₃'s and HfO₂'s on silicon 0.9 to 2.3 eV too high. Nine of the alloy channels weren't compared, SiGe among them. The channel's gap, which the barrier for electrons subtracts, is unchecked, as are the density, the permittivity and the bonds.", "properties": {}}, "caveats": ["The potential feels no long-range field, and it sets where the ions near the interface end up, and so the interface's dipole. Melting eight pairs again in r²SCAN moved their mean barriers by up to 0.7 eV, and the standard errors leave that out.", "A stack has a gap if r²SCAN gives it over 0.3 eV at its one k-point. The others are averaged in, and the mean is unsound if they are the majority.", "By our own rule, a cell is partly crystallised if its cations' strongest Bragg peak is over half a perfect crystal's. Glassy ones have 0.15 to 0.4 of it, and some lie between.", "The hybrid's gaps of these glasses can miss those of real films by about 2 eV either way. Silica's is 9.9 eV against a measured 8.9 (Afanas'ev and Stesmans, 2000)."], "this_stack": {"electron_barrier_ev": 2.866, "hole_barrier_ev": 5.486, "r2scan_gap_at_one_k_point_ev": 1.27}, "mean_of_all_stacks": {"electron_barrier_ev": 2.828, "hole_barrier_ev": 5.524, "percent_with_a_gap": 100.0}, "partly_crystallised": false, "strongest_bragg_peak_of_the_cations": 0.192, "mean_atom_of_the_channel_faces": {"bonds_to_insulator_anions": 2.0, "bonds_to_insulator_cations": 0.0, "bonds_along_the_face": 0.0, "share_with_under_four_bonds": 0.0}, "largest_force_left_ev_angstrom": 0.29, "quench_ps": 14.1, "structure_from_learned_potential": {"lattice_angstrom": [[10.88, 0.0, 0.0], [0.0, 10.88, 0.0], [0.0, 0.0, 35.236]], "sites_fractional": [["Si", 0.9836, 0.9761, 0.3847], ["Si", 0.2654, 0.2685, 0.382], ["Si", 0.0383, 0.5235, 0.3873], ["Si", 0.2326, 0.7404, 0.3821], ["Si", 0.5455, 0.0294, 0.3952], ["Si", 0.7303, 0.2434, 0.3847], ["Si", 0.4718, 0.4721, 0.3803], ["Si", 0.7898, 0.7631, 0.3897], ["Si", 0.1248, 0.3762, 0.3457], ["Si", 0.3842, 0.1167, 0.352], ["Si", 0.122, 0.876, 0.3446], ["Si", 0.3742, 0.6274, 0.3453], ["Si", 0.6186, 0.3692, 0.3439], ["Si", 0.87, 0.1218, 0.349], ["Si", 0.624, 0.8621, 0.3578], ["Si", 0.8824, 0.6181, 0.3499], ["Si", 0.9959, 0.248, 0.3099], ["Si", 0.2549, 0.0011, 0.31], ["Si", 0.9973, 0.7464, 0.3083], ["Si", 0.2497, 0.5009, 0.3074], ["Si", 0.4943, 0.2424, 0.308], ["Si", 0.7445, 0.9946, 0.3106], ["Si", 0.5049, 0.7543, 0.3096], ["Si", 0.7513, 0.4996, 0.3099], ["Si", 0.125, 0.125, 0.2702], ["Si", 0.375, 0.375, 0.2702], ["Si", 0.125, 0.625, 0.2702], ["Si", 0.375, 0.875, 0.2702], ["Si", 0.625, 0.125, 0.2702], ["Si", 0.875, 0.375, 0.2702], ["Si", 0.625, 0.625, 0.2702], ["Si", 0.875, 0.875, 0.2702], ["Si", 0.0, 0.0, 0.2316], ["Si", 0.25, 0.25, 0.2316], ["Si", 0.0, 0.5, 0.2316], ["Si", 0.25, 0.75, 0.2316], ["Si", 0.5, 0.0, 0.2316], ["Si", 0.75, 0.25, 0.2316], ["Si", 0.5, 0.5, 0.2316], ["Si", 0.75, 0.75, 0.2316], ["Si", 0.125, 0.375, 0.193], ["Si", 0.375, 0.125, 0.193], ["Si", 0.125, 0.875, 0.193], ["Si", 0.375, 0.625, 0.193], ["Si", 0.625, 0.375, 0.193], ["Si", 0.875, 0.125, 0.193], ["Si", 0.625, 0.875, 0.193], ["Si", 0.875, 0.625, 0.193], ["Si", 0.0, 0.25, 0.1544], ["Si", 0.25, 0.0, 0.1544], ["Si", 0.0, 0.75, 0.1544], ["Si", 0.25, 0.5, 0.1544], ["Si", 0.5, 0.25, 0.1544], ["Si", 0.75, 0.0, 0.1544], ["Si", 0.5, 0.75, 0.1544], ["Si", 0.75, 0.5, 0.1544], ["Si", 0.125, 0.125, 0.1158], ["Si", 0.375, 0.375, 0.1158], ["Si", 0.125, 0.625, 0.1158], ["Si", 0.375, 0.875, 0.1158], ["Si", 0.625, 0.125, 0.1158], ["Si", 0.875, 0.375, 0.1158], ["Si", 0.625, 0.625, 0.1158], ["Si", 0.875, 0.875, 0.1158], ["Si", 0.9993, 0.0011, 0.0797], ["Si", 0.2485, 0.2574, 0.076], ["Si", 0.0029, 0.4909, 0.0771], ["Si", 0.2539, 0.7454, 0.0794], ["Si", 0.5058, 0.0011, 0.0772], ["Si", 0.7549, 0.2444, 0.0747], ["Si", 0.4963, 0.5016, 0.0742], ["Si", 0.7426, 0.7531, 0.0785], ["Si", 0.1223, 0.3724, 0.0325], ["Si", 0.3832, 0.1331, 0.041], ["Si", 0.1267, 0.8734, 0.0456], ["Si", 0.3639, 0.632, 0.0348], ["Si", 0.6258, 0.3706, 0.0374], ["Si", 0.8859, 0.1116, 0.0357], ["Si", 0.6237, 0.8743, 0.0362], ["Si", 0.8697, 0.6214, 0.045], ["Si", 0.0478, 0.1924, 0.9964], ["Si", 0.2564, 0.9967, 0.0103], ["Si", 0.9955, 0.7494, 0.0109], ["Si", 0.1979, 0.548, 0.997], ["Si", 0.5051, 0.2443, 0.9972], ["Si", 0.7936, 0.9501, 0.9995], ["Si", 0.4565, 0.794, 0.9989], ["Si", 0.7437, 0.5133, 0.004], ["O", 0.0075, 0.1838, 0.7433], ["O", 0.8777, 0.9277, 0.8483], ["O", 0.1353, 0.6351, 0.3976], ["O", 0.7202, 0.7469, 0.6684], ["B", 0.1791, 0.2868, 0.6906], ["B", 0.0256, 0.1397, 0.6632], ["O", 0.1298, 0.6758, 0.8397], ["O", 0.7119, 0.2898, 0.4744], ["O", 0.9867, 0.1734, 0.8882], ["O", 0.2191, 0.383, 0.669], ["O", 0.9358, 0.6859, 0.8102], ["O", 0.3598, 0.4215, 0.9067], ["B", 0.4311, 0.3415, 0.9263], ["O", 0.16, 0.0921, 0.9888], ["O", 0.9349, 0.1187, 0.8238], ["O", 0.3672, 0.3724, 0.3919], ["O", 0.1962, 0.4835, 0.462], ["O", 0.6308, 0.6675, 0.7242], ["B", 0.9654, 0.1167, 0.5986], ["O", 0.6425, 0.1421, 0.4101], ["O", 0.9495, 0.9455, 0.7845], ["B", 0.7872, 0.8444, 0.8511], ["O", 0.9745, 0.2195, 0.5207], ["O", 0.8959, 0.7608, 0.5699], ["B", 0.2289, 0.6728, 0.7537], ["O", 0.7838, 0.967, 0.4672], ["B", 0.493, 0.0247, 0.6164], ["O", 0.5316, 0.7659, 0.3912], ["O", 0.9701, 0.5298, 0.8542], ["O", 0.3137, 0.377, 0.7999], ["B", 0.8863, 0.9322, 0.4841], ["B", 0.6893, 0.8573, 0.6544], ["O", 0.0204, 0.0722, 0.63], ["O", 0.9378, 0.3226, 0.8414], ["B", 0.4291, 0.8076, 0.618], ["O", 0.6311, 0.3272, 0.7003], ["B", 0.0712, 0.4539, 0.4618], ["B", 0.6892, 0.6125, 0.4514], ["O", 0.2236, 0.5898, 0.8947], ["O", 0.513, 0.768, 0.5892], ["O", 0.8931, 0.351, 0.9149], ["O", 0.6839, 0.8152, 0.5505], ["B", 0.6829, 0.7061, 0.8908], ["O", 0.6981, 0.1644, 0.9177], ["B", 0.4644, 0.3571, 0.5615], ["O", 0.8271, 0.2896, 0.7299], ["B", 0.6331, 0.2736, 0.9154], ["B", 0.1071, 0.2445, 0.7557], ["O", 0.3713, 0.3402, 0.5346], ["O", 0.1854, 0.3046, 0.7297], ["O", 0.6869, 0.874, 0.6151], ["B", 0.6797, 0.1009, 0.9506], ["B", 0.246, 0.5955, 0.4675], ["O", 0.0038, 0.9725, 0.4826], ["B", 0.0123, 0.6326, 0.8357], ["O", 0.3519, 0.7191, 0.6288], ["O", 0.6941, 0.8346, 0.8247], ["O", 0.0152, 0.3955, 0.5601], ["O", 0.5543, 0.0988, 0.6406], ["O", 0.2448, 0.507, 0.9559], ["Hf", 0.4615, 0.7898, 0.4386], ["B", 0.5395, 0.2433, 0.7082], ["O", 0.1211, 0.732, 0.746], ["O", 0.3454, 0.6547, 0.8425], ["O", 0.0046, 0.4679, 0.4295], ["B", 0.5201, 0.1401, 0.5553], ["B", 0.6262, 0.5512, 0.7382], ["O", 0.6353, 0.6067, 0.9889], ["Hf", 0.3527, 0.5914, 0.5885], ["Hf", 0.9603, 0.7798, 0.7639], ["O", 0.7468, 0.7019, 0.4306], ["O", 0.1429, 0.4057, 0.8406], ["O", 0.7414, 0.5027, 0.4602], ["B", 0.7442, 0.3806, 0.4501], ["O", 0.5976, 0.1417, 0.9777], ["O", 0.6773, 0.6479, 0.9252], ["O", 0.4978, 0.7622, 0.8076], ["O", 0.833, 0.7518, 0.7261], ["O", 0.7833, 0.3465, 0.4142], ["O", 0.3671, 0.6191, 0.4583], ["B", 0.0018, 0.3403, 0.5251], ["O", 0.2018, 0.2297, 0.4219], ["B", 0.9204, 0.9962, 0.8183], ["B", 0.9534, 0.2024, 0.851], ["O", 0.4804, 0.4668, 0.5789], ["O", 0.3519, 0.9002, 0.9881], ["B", 0.7298, 0.3638, 0.7212], ["B", 0.9597, 0.245, 0.9187], ["O", 0.5382, 0.1181, 0.5175], ["B", 0.9035, 0.1303, 0.538], ["B", 0.0166, 0.4173, 0.8459], ["B", 0.078, 0.0391, 0.4582], ["O", 0.4271, 0.2813, 0.7183], ["O", 0.5739, 0.6438, 0.4678], ["O", 0.0177, 0.4108, 0.4935], ["O", 0.491, 0.0414, 0.578], ["B", 0.5923, 0.7628, 0.8322], ["O", 0.2829, 0.6681, 0.5428], ["O", 0.0525, 0.3718, 0.6269], ["O", 0.5896, 0.695, 0.8654], ["O", 0.5265, 0.5084, 0.4212], ["O", 0.4644, 0.4366, 0.4827], ["O", 0.6627, 0.9507, 0.6787], ["O", 0.256, 0.5631, 0.7376], ["B", 0.1889, 0.7113, 0.5223], ["O", 0.5308, 0.2552, 0.5712], ["O", 0.8961, 0.8644, 0.4008], ["O", 0.1756, 0.1006, 0.4742], ["O", 0.3332, 0.2568, 0.4744], ["O", 0.2942, 0.8133, 0.4181], ["O", 0.0545, 0.0382, 0.4206], ["O", 0.5154, 0.9705, 0.4382], ["O", 0.228, 0.4891, 0.6103], ["O", 0.3096, 0.7275, 0.7787], ["B", 0.3882, 0.3463, 0.496], ["B", 0.9155, 0.2129, 0.7182], ["O", 0.7322, 0.4801, 0.7354], ["B", 0.9785, 0.7918, 0.5419], ["O", 0.5134, 0.273, 0.9053], ["O", 0.5705, 0.1203, 0.7072], ["O", 0.6835, 0.3801, 0.9288], ["B", 0.8056, 0.3983, 0.9379], ["O", 0.4275, 0.3235, 0.9652], ["O", 0.8978, 0.844, 0.9891], ["O", 0.9964, 0.2129, 0.9542], ["B", 0.2332, 0.6347, 0.8582], ["B", 0.2766, 0.5085, 0.9185], ["Hf", 0.6758, 0.1155, 0.4825], ["O", 0.7495, 0.0001, 0.9577], ["O", 0.4314, 0.9239, 0.6312], ["O", 0.5226, 0.5065, 0.7545], ["O", 0.9538, 0.0513, 0.5657], ["O", 0.9207, 0.2366, 0.5963], ["O", 0.919, 0.1641, 0.6821], ["O", 0.0902, 0.6531, 0.9891], ["B", 0.8037, 0.8056, 0.5469], ["B", 0.596, 0.0568, 0.6755], ["O", 0.7885, 0.1086, 0.5263], ["O", 0.138, 0.1797, 0.6753], ["O", 0.8336, 0.4598, 0.9703], ["B", 0.1683, 0.4161, 0.6347], ["B", 0.73, 0.7224, 0.7073], ["B", 0.3819, 0.7122, 0.8093], ["B", 0.9961, 0.3374, 0.5942], ["B", 0.2004, 0.3448, 0.8112], ["B", 0.2394, 0.1962, 0.4573], ["O", 0.1335, 0.2543, 0.793], ["O", 0.1766, 0.6875, 0.4844], ["O", 0.5118, 0.7497, 0.9574], ["O", 0.7848, 0.7743, 0.8836], ["B", 0.6078, 0.6677, 0.956], ["O", 0.0973, 0.7814, 0.5395], ["Hf", 0.3654, 0.4241, 0.7485], ["B", 0.4791, 0.5354, 0.4581], ["B", 0.6278, 0.8185, 0.5862], ["O", 0.8817, 0.836, 0.5143]]}, "structure_after_r2scan": {"lattice_angstrom": [[10.88, 0.0, 0.0], [0.0, 10.88, 0.0], [0.0, 0.0, 35.236]], "sites_fractional": [["Si", 0.9823, 0.9758, 0.3843], ["Si", 0.265, 0.2715, 0.3791], ["Si", 0.0381, 0.5277, 0.3857], ["Si", 0.232, 0.7438, 0.3807], ["Si", 0.5404, 0.0313, 0.3916], ["Si", 0.73, 0.2464, 0.383], ["Si", 0.4709, 0.474, 0.3799], ["Si", 0.7876, 0.7653, 0.3898], ["Si", 0.1228, 0.379, 0.3444], ["Si", 0.3822, 0.119, 0.3504], ["Si", 0.1205, 0.8785, 0.3439], ["Si", 0.3748, 0.63, 0.3454], ["Si", 0.6188, 0.3736, 0.3433], ["Si", 0.8704, 0.123, 0.349], ["Si", 0.6241, 0.8634, 0.3574], ["Si", 0.8806, 0.6213, 0.3498], ["Si", 0.9957, 0.248, 0.3093], ["Si", 0.2544, 0.0016, 0.3091], ["Si", 0.9971, 0.747, 0.3078], ["Si", 0.2511, 0.5028, 0.3071], ["Si", 0.4958, 0.2442, 0.3074], ["Si", 0.7433, 0.9936, 0.3109], ["Si", 0.5056, 0.7551, 0.3094], ["Si", 0.7526, 0.5014, 0.3092], ["Si", 0.125, 0.125, 0.2702], ["Si", 0.375, 0.375, 0.2702], ["Si", 0.125, 0.625, 0.2702], ["Si", 0.375, 0.875, 0.2702], ["Si", 0.625, 0.125, 0.2702], ["Si", 0.875, 0.375, 0.2702], ["Si", 0.625, 0.625, 0.2702], ["Si", 0.875, 0.875, 0.2702], ["Si", 0.0, 0.0, 0.2316], ["Si", 0.25, 0.25, 0.2316], ["Si", 0.0, 0.5, 0.2316], ["Si", 0.25, 0.75, 0.2316], ["Si", 0.5, 0.0, 0.2316], ["Si", 0.75, 0.25, 0.2316], ["Si", 0.5, 0.5, 0.2316], ["Si", 0.75, 0.75, 0.2316], ["Si", 0.125, 0.375, 0.193], ["Si", 0.375, 0.125, 0.193], ["Si", 0.125, 0.875, 0.193], ["Si", 0.375, 0.625, 0.193], ["Si", 0.625, 0.375, 0.193], ["Si", 0.875, 0.125, 0.193], ["Si", 0.625, 0.875, 0.193], ["Si", 0.875, 0.625, 0.193], ["Si", 0.0, 0.25, 0.1544], ["Si", 0.25, 0.0, 0.1544], ["Si", 0.0, 0.75, 0.1544], ["Si", 0.25, 0.5, 0.1544], ["Si", 0.5, 0.25, 0.1544], ["Si", 0.75, 0.0, 0.1544], ["Si", 0.5, 0.75, 0.1544], ["Si", 0.75, 0.5, 0.1544], ["Si", 0.125, 0.125, 0.1158], ["Si", 0.375, 0.375, 0.1158], ["Si", 0.125, 0.625, 0.1158], ["Si", 0.375, 0.875, 0.1158], ["Si", 0.625, 0.125, 0.1158], ["Si", 0.875, 0.375, 0.1158], ["Si", 0.625, 0.625, 0.1158], ["Si", 0.875, 0.875, 0.1158], ["Si", 0.9983, 0.0019, 0.0796], ["Si", 0.2495, 0.2576, 0.0769], ["Si", 0.0007, 0.4926, 0.0771], ["Si", 0.252, 0.7481, 0.0794], ["Si", 0.5062, 0.0009, 0.0772], ["Si", 0.7528, 0.2464, 0.0743], ["Si", 0.4957, 0.5033, 0.0742], ["Si", 0.7426, 0.7513, 0.0777], ["Si", 0.1255, 0.3757, 0.0343], ["Si", 0.3807, 0.1318, 0.0417], ["Si", 0.1244, 0.8747, 0.0451], ["Si", 0.3647, 0.6362, 0.0349], ["Si", 0.6229, 0.3731, 0.0359], ["Si", 0.8853, 0.1143, 0.0356], ["Si", 0.6241, 0.8756, 0.0356], ["Si", 0.8678, 0.619, 0.0429], ["Si", 0.0499, 0.2007, 0.9992], ["Si", 0.252, 0.9998, 0.0098], ["Si", 0.9952, 0.7496, 0.0102], ["Si", 0.2, 0.5514, 0.9987], ["Si", 0.5013, 0.2409, 0.9977], ["Si", 0.7954, 0.9515, 0.9994], ["Si", 0.4536, 0.7994, 0.9986], ["Si", 0.7411, 0.5126, 0.0006], ["O", 0.0066, 0.202, 0.7428], ["O", 0.8093, 0.9745, 0.8332], ["O", 0.1363, 0.6377, 0.3971], ["O", 0.713, 0.7748, 0.6642], ["B", 0.164, 0.2962, 0.685], ["B", 0.9872, 0.1707, 0.662], ["O", 0.0815, 0.6563, 0.8456], ["O", 0.673, 0.2931, 0.4706], ["O", 0.0208, 0.1765, 0.8969], ["O", 0.197, 0.3936, 0.6631], ["O", 0.9034, 0.6787, 0.8081], ["O", 0.3235, 0.3901, 0.9073], ["B", 0.4113, 0.3237, 0.926], ["O", 0.1563, 0.0968, 0.9878], ["O", 0.007, 0.0624, 0.8396], ["O", 0.3651, 0.3747, 0.3906], ["O", 0.1913, 0.4872, 0.4605], ["O", 0.6201, 0.6929, 0.7185], ["B", 0.9124, 0.1532, 0.5978], ["O", 0.635, 0.1466, 0.4068], ["O", 0.9649, 0.9353, 0.7872], ["B", 0.7277, 0.8874, 0.8436], ["O", 0.9212, 0.2523, 0.5177], ["O", 0.8822, 0.7725, 0.5636], ["B", 0.2025, 0.6562, 0.7514], ["O", 0.7672, 0.9779, 0.4608], ["B", 0.4708, 0.0296, 0.6118], ["O", 0.5301, 0.7694, 0.3932], ["O", 0.9448, 0.4864, 0.8351], ["O", 0.3257, 0.3837, 0.7924], ["B", 0.8679, 0.9533, 0.4797], ["B", 0.6817, 0.8826, 0.6482], ["O", 0.9612, 0.1047, 0.6298], ["O", 0.9683, 0.2739, 0.8391], ["B", 0.4216, 0.8083, 0.6139], ["O", 0.6583, 0.3759, 0.702], ["B", 0.0648, 0.4636, 0.4605], ["B", 0.6853, 0.6134, 0.4508], ["O", 0.1761, 0.5487, 0.8966], ["O", 0.5066, 0.7739, 0.5852], ["O", 0.8786, 0.3363, 0.9108], ["O", 0.6708, 0.8282, 0.5448], ["B", 0.659, 0.7396, 0.8884], ["O", 0.6808, 0.1551, 0.916], ["B", 0.4431, 0.357, 0.5587], ["O", 0.847, 0.3436, 0.7369], ["B", 0.6172, 0.2645, 0.9133], ["B", 0.1202, 0.2428, 0.7514], ["O", 0.3469, 0.3481, 0.5326], ["O", 0.1921, 0.3031, 0.7235], ["O", 0.6759, 0.8917, 0.6088], ["B", 0.674, 0.0979, 0.9504], ["B", 0.2414, 0.6001, 0.4636], ["O", 0.9803, 0.005, 0.4823], ["B", 0.9772, 0.6073, 0.8305], ["O", 0.3458, 0.7174, 0.6243], ["O", 0.6214, 0.8701, 0.823], ["O", 0.9788, 0.4205, 0.5589], ["O", 0.5235, 0.1129, 0.6354], ["O", 0.2532, 0.5091, 0.958], ["Hf", 0.456, 0.7981, 0.4389], ["B", 0.5662, 0.289, 0.7004], ["O", 0.0936, 0.7121, 0.7428], ["O", 0.2983, 0.6455, 0.8498], ["O", 0.9997, 0.4741, 0.4282], ["B", 0.4963, 0.139, 0.5492], ["B", 0.6215, 0.5856, 0.7384], ["O", 0.6384, 0.6092, 0.984], ["Hf", 0.3334, 0.5911, 0.5841], ["Hf", 0.9426, 0.7764, 0.7638], ["O", 0.7471, 0.7018, 0.431], ["O", 0.1447, 0.4026, 0.8296], ["O", 0.7356, 0.502, 0.4597], ["B", 0.7276, 0.3803, 0.4489], ["O", 0.5956, 0.1407, 0.9781], ["O", 0.6772, 0.6774, 0.9215], ["O", 0.4357, 0.7659, 0.8123], ["O", 0.8185, 0.7848, 0.7234], ["O", 0.7817, 0.342, 0.4153], ["O", 0.3619, 0.6237, 0.4543], ["B", 0.9688, 0.3655, 0.5235], ["O", 0.1985, 0.2297, 0.4184], ["B", 0.9271, 0.9906, 0.8199], ["B", 0.9974, 0.17, 0.8587], ["O", 0.4595, 0.4634, 0.5784], ["O", 0.3488, 0.9047, 0.9873], ["B", 0.7463, 0.4123, 0.727], ["B", 0.9673, 0.2551, 0.9222], ["O", 0.5091, 0.1126, 0.512], ["B", 0.8592, 0.1548, 0.5338], ["B", 0.0187, 0.3864, 0.8356], ["B", 0.0644, 0.0583, 0.4578], ["O", 0.4482, 0.3216, 0.7059], ["O", 0.569, 0.6461, 0.4667], ["O", 0.0122, 0.4321, 0.4939], ["O", 0.465, 0.0432, 0.5735], ["B", 0.5353, 0.7846, 0.8346], ["O", 0.2666, 0.6769, 0.5396], ["O", 0.0195, 0.3945, 0.6252], ["O", 0.554, 0.7206, 0.8677], ["O", 0.5248, 0.5021, 0.4218], ["O", 0.4517, 0.4498, 0.4846], ["O", 0.6592, 0.9813, 0.6707], ["O", 0.2502, 0.5676, 0.7284], ["B", 0.1762, 0.7183, 0.5171], ["O", 0.5125, 0.2547, 0.5647], ["O", 0.8967, 0.864, 0.4014], ["O", 0.1565, 0.1263, 0.4745], ["O", 0.3272, 0.2696, 0.4704], ["O", 0.2927, 0.8203, 0.4163], ["O", 0.0552, 0.037, 0.4203], ["O", 0.5113, 0.9826, 0.4368], ["O", 0.1988, 0.5003, 0.6048], ["O", 0.2592, 0.6859, 0.7847], ["B", 0.3736, 0.3572, 0.4942], ["B", 0.913, 0.251, 0.7214], ["O", 0.734, 0.5254, 0.7431], ["B", 0.9641, 0.8024, 0.5352], ["O", 0.4966, 0.2652, 0.9037], ["O", 0.6033, 0.1697, 0.6953], ["O", 0.6703, 0.3725, 0.9247], ["B", 0.7926, 0.3892, 0.9339], ["O", 0.4175, 0.3106, 0.9649], ["O", 0.8982, 0.8447, 0.9881], ["O", 0.9969, 0.2516, 0.9594], ["B", 0.1853, 0.6111, 0.8632], ["B", 0.2511, 0.484, 0.9205], ["Hf", 0.6416, 0.116, 0.4738], ["O", 0.75, 0.0018, 0.9575], ["O", 0.4206, 0.9243, 0.6277], ["O", 0.5163, 0.5368, 0.752], ["O", 0.9089, 0.0895, 0.5648], ["O", 0.87, 0.2738, 0.5964], ["O", 0.8944, 0.2093, 0.6852], ["O", 0.0913, 0.6537, 0.9884], ["B", 0.7906, 0.8192, 0.5407], ["B", 0.5933, 0.088, 0.6669], ["O", 0.7553, 0.1116, 0.5192], ["O", 0.1079, 0.1953, 0.6702], ["O", 0.8226, 0.4546, 0.9653], ["B", 0.139, 0.4314, 0.6303], ["B", 0.7196, 0.7523, 0.7031], ["B", 0.3303, 0.6976, 0.8158], ["B", 0.9545, 0.3663, 0.593], ["B", 0.2161, 0.3403, 0.8041], ["B", 0.2297, 0.2092, 0.455], ["O", 0.1649, 0.2369, 0.7869], ["O", 0.1705, 0.6934, 0.4795], ["O", 0.5088, 0.757, 0.9568], ["O", 0.7479, 0.8188, 0.8759], ["B", 0.6077, 0.6798, 0.9535], ["O", 0.0823, 0.7911, 0.5323], ["Hf", 0.3701, 0.4409, 0.7416], ["B", 0.4749, 0.541, 0.4572], ["B", 0.6172, 0.8311, 0.5808], ["O", 0.8672, 0.8487, 0.5082]]}, "definitions": "The barrier for holes is the channel's valence edge less the insulator's, and that for electrons is the insulator's conduction edge less the channel's. By our own rule, the glass's valence edge passes over one filled level for every 20 anions, which in oxides usually puts it 0.2 to 0.7 eV under the highest, and with nitrogen can put it further. Its conduction edge passes over up to as many empty levels that are spread over fewer than ten atoms.", "run_times": ["r²SCAN and HSE06 on the channel's crystal in our DFT code (8 atoms): 26 s on 16 vCPUs (Intel Xeon).", "melt, quench and vibrations of the glass with PET-MAD, 6 runs (125 atoms): 3,006 to 3,530 s each on 4 vCPUs (AMD EPYC, Intel Xeon).", "r²SCAN relaxation of the glass in our DFT code, 6 runs (125 atoms): 363 to 659 s each on 16 vCPUs (AMD EPYC).", "levels of the glass in our DFT code, once with HSE06 and twice with dielectric-dependent PBE0, 6 runs (125 atoms): 236 to 703 s each on 16 vCPUs (AMD EPYC, Intel Xeon).", "melt and quench of the insulator on the channel with PET-MAD, 10 runs (244 atoms): 592 to 1,449 s each on 16 vCPUs (AMD EPYC, Intel Xeon).", "r²SCAN relaxation of the stack in our DFT code, 10 runs (244 atoms): 160 to 281 s each on 16 vCPUs (AMD EPYC, Intel Xeon)."]}